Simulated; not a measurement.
{"formula": "Sr4OF6", "space_group": "P4_2/nmc", "property": "lattice thermal conductivity", "of": {"temperature_K": 600}, "method": {"name": "the phonons' Boltzmann equation with three-phonon, four-phonon and isotope scattering, and wave-like tunnelling between branches, on forces from r²SCAN", "program": "The DFT code, phono3py 4.13 and FourPhonon 1.3, with our own scripts for the force constants", "known_error": "In our test of r²SCAN near 300 K on 7 crystals with such strongly damped phonons, it was typically a factor of 1.4 from the measured value, and mostly too low."}, "notes": ["The crystal is taken as perfectly ordered, and any mixing of its elements on one kind of site, as in a solid solution, would usually lower the conductivity, and greatly if their masses differ widely.", "The conductivity is a mean over directions, for the perfect lattice as it is at 0 K, whether or not that survives to this temperature.", "The force constants were fitted to the forces in 62 randomly displaced supercells, with Born charges found by perturbation theory with r²SCAN.", "The strongest bonds set the cubic forces' share, which says little of a loosely held atom.", "The carriers' medians are weighted by the heat that each mode carries, and that of the free path needn't be the product of the other two. These medians follow whichever modes still carry the heat, so more scattering can raise them.", "Branches are counted from the lowest at each wavevector.", "The phonons' mesh has 225 wavevectors, and a listed mode's share of the heat is that of all its equivalent wavevectors together. The modes nearest Γ also stand for the longer waves that the mesh misses, so their shares, and those of the lowest frequencies, depend on the mesh.", "Tunnelling between branches is in the conductivity, and is left out of the shares of the heat and of the medians.", "An element's sites are numbered in the order in which the structure lists them.", "Wavevectors q are in the reciprocal axes of the conventional cell.", "The remaining notes are on the crystal's structure and ground state.", "The gap of a halide in r²SCAN is typically 25 to 35% too narrow, by our tests."], "caution": "Some of these results are doubtful; see the notes after them.", "values": {"conductivity_W_per_m_K": 2.6, "conductivity_by_axis_W_per_m_K": {"a": 2.7, "b": 2.7, "c": 2.5}, "isotopically_pure_conductivity_W_per_m_K": 2.6, "conductivity_in_100_nm_grains_W_per_m_K": 2.1, "conductivity_by_axis_within_one_100_nm_grain_W_per_m_K": {"a": 2.2, "b": 2.2, "c": 2.0}, "frequency_below_which_heat_is_carried_in_100_nm_grains_cm-1": {"50%": 61, "90%": 144}, "percent_of_heat_by_the_lowest_three_branches_in_100_nm_grains": 63, "lattice_thermal_diffusivity_mm2_per_s": 1.1, "isochoric_heat_capacity_MJ_per_m3_K": 2.3, "heat_carriers": {"median_free_path_nm": 16, "median_speed_km_per_s": 2.6, "median_lifetime_ps": 5.2, "percent_of_heat_capacity_that_carries_half_the_heat": 0.83}, "frequency_below_which_heat_is_carried_cm-1": {"50%": 53, "90%": 128}, "percent_of_heat_by_frequency_cm-1": {"0 to 40": 31, "40 to 60": 27, "60 to 80": 16, "80 to 100": 8, "100 to 120": 5, "120 to 140": 5, "140 to 160": 2, "160 to 180": 1, "180 to 200": 1, "over 200": 5}, "percent_of_heat_by_branch": {"1": 29, "2": 19, "3": 23, "4": 4, "5": 2, "6": 3, "7 to 66": 20}, "modes_that_carry_the_most_heat": [{"branch": 1, "at": "q = (1/5, 0, 0)", "equivalent_wavevectors": 4, "frequency_cm-1": 22, "speed_km_per_s": 2.6, "lifetime_ps": 57, "percent_of_heat": 6.9}, {"branch": 3, "at": "q = (1/5, 0, 0)", "equivalent_wavevectors": 4, "frequency_cm-1": 41, "speed_km_per_s": 5.0, "lifetime_ps": 11, "percent_of_heat": 5.0}, {"branch": 1, "at": "q = (1/5, 0, 1/9)", "equivalent_wavevectors": 8, "frequency_cm-1": 26, "speed_km_per_s": 2.5, "lifetime_ps": 25, "percent_of_heat": 4.4}, {"branch": 3, "at": "q = (0, 0, 1/9)", "equivalent_wavevectors": 2, "frequency_cm-1": 32, "speed_km_per_s": 5.0, "lifetime_ps": 26, "percent_of_heat": 4.1}, {"branch": 3, "at": "q = (1/5, 0, 1/9)", "equivalent_wavevectors": 8, "frequency_cm-1": 54, "speed_km_per_s": 5.1, "lifetime_ps": 5.2, "percent_of_heat": 3.8}, {"branch": 2, "at": "q = (1/5, 0, 1/9)", "equivalent_wavevectors": 8, "frequency_cm-1": 28, "speed_km_per_s": 2.6, "lifetime_ps": 20, "percent_of_heat": 3.7}, {"branch": 3, "at": "q = (1/5, 1/5, 0)", "equivalent_wavevectors": 4, "frequency_cm-1": 58, "speed_km_per_s": 4.9, "lifetime_ps": 8.5, "percent_of_heat": 3.0}, {"branch": 1, "at": "q = (1/5, 1/5, 1/9)", "equivalent_wavevectors": 8, "frequency_cm-1": 34, "speed_km_per_s": 2.6, "lifetime_ps": 14, "percent_of_heat": 2.4}], "heat_capacity_weighted_anharmonic_linewidth_percent_of_frequency": 6.0, "cubic_forces_at_classical_thermal_displacements_percent_of_harmonic": 30, "four_phonon_percent_of_heat_carrying_phonons_scattering": 11, "tunnelling_percent_of_conductivity": 19}, "structure": {"origin_choice": 2, "cell": {"a": 8.14, "c": 5.828}, "sites": [["Sr", "8g", 0.25, 0.0051, 0.046], ["O", "2a", 0.75, 0.25, 0.75], ["F", "4d", 0.25, 0.25, 0.2927], ["F", "8f", 0.5306, 0.4694, 0.25]], "relaxed_in": "r²SCAN", "starting_structure": "a calculated one from the Open Quantum Materials Database"}, "ground_state": {"method": "r²SCAN", "program": "dft", "energy_above_hull_meV_per_atom": 36, "magnetic_order": "none"}, "notes_on_the_results": {"notes": ["The conductivity would be 12% higher without four-phonon scattering, and unchanged in the relaxation-time approximation.", "Our own correction for the longest sound waves, which phono3py's mesh samples poorly, gives 13% of the conductivity.", "The grains' walls are taken to scatter every phonon. The conductivity in grains includes 0.50 W/(m K) of tunnelling, which was calculated again with the walls' scattering added to the modes' widths. The values by axis within one grain include tunnelling.", "Tunnelling isn't calculated again for the mean values without four-phonon scattering and with one isotope of each element, but is held at 0.50 W/(m K).", "By the fitted force constants, the lowest optical mode at Γ is 86 cm⁻¹, moving the atoms mostly perpendicular to c, with 92% of its kinetic energy on Sr; and the lowest mode of the waves that double the cell, at X, is 52 cm⁻¹, moving the atoms mostly perpendicular to c, with 78% of its kinetic energy on Sr and 19% on F (13% on F2). A mode can be low because its atoms are heavy, so these shares needn't show which atom is held most loosely.", "At 600 K its phonons are strongly damped. Heat then also shifts their frequencies, which is left out, and can change the value by a third or more.", "A separate calculation of its harmonic spectrum, by frozen waves, found no imaginary mode at its own wavevectors."]}, "run_times": {"this_property": ["Drawing of randomly displaced supercells: 2 s on 4 vCPUs (AMD EPYC).", "r²SCAN single point, 66 runs: from 7 s (66 atoms, 4 k-points) to 36 s (110 atoms, 2×2×2 k-mesh) on 16 vCPUs (AMD EPYC), summing to 17 min.", "r²SCAN DFPT permittivity and Born charges with their ground state (22 atoms, 24 k-points, further k-points of its own for the field's response): 12 s on 16 vCPUs (AMD EPYC).", "phono3py and FourPhonon, phonon Boltzmann transport with three-phonon scattering and randomly sampled four-phonon processes, after a fit of force constants to given forces (22 atoms, 225 three-phonon q-points): 2.0 min on 16 vCPUs (AMD EPYC).", "Together these used 5.1 vCPU-hours."]}}